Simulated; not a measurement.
{"formula": "Ba2PrRuO6", "space_group": "Fm-3m", "property": "Mössbauer parameters", "of": {"nucleus": "99Ru"}, "method": {"name": "r²SCAN", "program": "our DFT code", "known_error": "In our tests its isomer shifts missed 11 measured ones by 0.06 mm/s on average, of a range of 1.9."}, "notes": ["The parameters are for atoms at rest. Velocities are for the γ ray of 89.4 keV. The coupling is eQVzz, for the excited level's tabulated quadrupole moment Q of +231 mb (Stone, IAEA, INDC(NDS)-0833, 2021).", "The hyperfine field rests on the calculated magnetic order, leaves out its orbital and dipolar parts, which can be as large, and isn't given as a value. In our tests on two oxides, with parallel spins, it was 0.9 and 2.9 times the measured one.", "The isomer shift is against Ru metal, from the density at the nucleus by a straight line that is fitted to the measured shifts of 11 sites. Four of those are complex ions, which we calculated in salts of our own choice. We haven't compared this nucleus's calculated couplings with measured ones. Any hyperfine field from the 4f moments of Pr is left out.", "The gradients are those of the magnetic state, whose order, uneven filling of the orbitals or slight distortion can give a site a gradient or an asymmetry that the structure's symmetry forbids.", "The gradient at Ru depends on how its open d shell is filled, which spin–orbit coupling, left out here, can change. In our tests on four salts of Fe with nearly degenerate d orbitals, the splittings were mostly 1.6 to 3 times too large.", "The remaining notes are on the crystal's structure and ground state.", "Pr is calculated as trivalent, with its 4f electrons held in the core, so their moment and levels are left out. Its PAW file is pslibrary's, regenerated with an added f projector that was set by agreement with VASP.", "Pr's filled 4f level can really lie above the anions' bands, and narrow the gap greatly.", "r²SCAN can choose the wrong magnetic order, or give one to a crystal that really has none."], "caution": "The crystal's structure or ground state is in some doubt; see the notes after the results.", "structure": {"cell": {"a": 8.554}, "sites": [["Ba", "8c", 0.25, 0.25, 0.25], ["Pr", "4a", 0, 0, 0], ["Ru", "4b", 0.5, 0.5, 0.5], ["O", "24e", 0.2719, 0, 0]], "relaxed_in": "r²SCAN", "starting_structure": "a calculated one from the Materials Project"}, "values": {"sites": {"Ru": {"isomer_shift_mm_per_s": 0.11, "quadrupole_coupling_mm_per_s": 0.0, "Vzz_1e21_V_per_m2": 0.029, "asymmetry": 0, "Vzz_axis": "along ⟨100⟩ (towards a neighbouring O)", "contact_hyperfine_field_T": null}}}, "ground_state": {"method": "r²SCAN", "program": "our DFT code", "energy_above_hull_meV_per_atom": 0, "magnetic_order_without_4f_moments": "antiferromagnetic"}, "notes_on_the_results": {"notes": ["At Ru the calculation gives a contact hyperfine field of size 50.1 T.", "By Löwdin's projections, Ru's d orbitals hold 5.92 electrons, and dxy + dx²−y² − (dxz + dyz)/2 − dz² is 0.00, with z along the axis of Vzz. These counts move charge from anions to cations, so they compare only between sites with like neighbours, and to about 0.03 electron. A positive imbalance makes Vzz more positive, but uneven p orbitals, which aren't counted, often outweigh it.", "The structure's symmetry would allow no gradient at Ru, but the magnetic order, or a distortion too slight to be shown, breaks that symmetry.", "The remaining notes are on the crystal's structure and ground state.", "Without a U, the gap in r²SCAN of a compound with moments on an open d shell can be several times too narrow.", "The ground state leaves out spin–orbit coupling, which is strong on Ru, and can change or remove the moments, and with them the order and any gap."]}, "run_times": {"this_property": ["Our DFT code, r²SCAN single point with electric field gradients (20 atoms, 108 k-points, spin-polarised): 54 s on 4 vCPUs (AMD EPYC).", "Our DFT code, r²SCAN single point (20 atoms, 108 k-points, spin-polarised): 74 s on 4 vCPUs (AMD EPYC).", "Together these used 8.5 vCPU-minutes."]}}